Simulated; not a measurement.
{"formula": "Ba2CaWN4", "space_group": "Fddd", "property": "barrier to an ion's migration", "of": {"ion": "Ca", "charge": 2, "mechanism": "vacancy", "path": "the easiest"}, "method": {"name": "HSE06 in a supercell, on paths from nudged elastic bands in the learned potential PET-MAD", "program": "The DFT code, with UPET 0.3.1 and ASE 3.30 for the paths", "known_error": "In our tests on 21 barriers of charged defects in insulators, nearly all of them vacancies, HSE06 missed the measured one by 0.16 eV on average and was too low in 17, where r²SCAN missed by 0.13 eV."}, "notes": ["The barrier is the least energy, above the lowest form of one isolated vacancy, at which the hops that were found join into an endless path. The energy to make the vacancy, its binding to other defects, and zero-point motion are left out.", "The supercell has 64 atoms and repeats every 10.8 Å, with the crystal's lattice held. The vacancy is made by removing Ca²⁺, against a uniform background charge, so no polaron goes with it. The lattice is r²SCAN's, and HSE06's own could give another barrier. The potential has no notion of charge, so its own energies may be those of another charge.", "The potential's own figures come from structures that the learned potential PET-MAD relaxed and DFT didn't. The potential was trained on r²SCAN, and has no notion of charge.", "HSE06 samples the supercell's whole zone with one special k-point.", "The search follows a limited number of forms and hops, and can miss a lower path.", "Fixed settings of the search for hops, unless a run says otherwise: BFGS relaxes the defect's forms to 0.015 eV/Å or for 150 steps, whichever comes first. Each hop is first relaxed halfway along, in up to 5 of the roomiest ways past the atoms in between. Only hops that may bear on a barrier, and a few more, get a band, by one of those ways. Another way gets one only if its middle lies below that band's top, so a lower way can be missed. A band starts with 5 to 9 images between its ends, and has springs of 1 eV/Å² and the improved tangent. FIRE moves it to 0.3 eV/Å or for 25 steps, and then, with its top image climbing and looser limits for the others, to 0.04 eV/Å or for 80 steps. A band that passes a resting place is split there. A top image that hasn't settled is then moved on its own, by BFGS. A hop is given up if its ends relax to other places, if over 0.12 eV/Å is left on its top image, or if an atom jumps over 2.2 Å between images. In a larger cell BFGS relaxes each form and saddle to 0.01 eV/Å or for 110 steps, with a saddle kept from moving along its unstable mode, or along its band if none is found. It counts as lost there if its fastest atom's distance to one of its 4 nearest neighbours changes by over 0.3 Å. Any band still running 120 minutes into the search is stopped, and so is any relaxation at 180 minutes.", "Fixed settings of the denser bands in PET-MAD: up to 12 hops that still have no saddle, and may decide the easiest path or the barrier that was asked for, get such bands from two starts, and keep the lower. Those have 7 to 35 images between their ends, whatever number the run has set, and springs of 5 eV/Å². FIRE moves them whole for up to 250 steps, and only then do their top images climb, by BFGS. They are given up 220 minutes into the search, and in this potential the search's other two limits on time are 180 minutes longer than usual.", "Fixed settings of DFT's correction of a hop: it takes up to 10 quasi-Newton steps, which start from the potential's force constants and move no atom over 0.2 Å. They end once the next is predicted to change the energy by under 0.02 eV, or 0.06 after the last that is allowed, and that change is added. A saddle whose first forces reach 0.15 eV/Å (rms) is also tested by a step off it, if any step is left. HSE06 takes its own such steps after the semilocal functional's, from that one's geometry and force constants wherever it has settled the cell.", "The values leave out spin–orbit coupling.", "The remaining notes are on the crystal's structure and ground state.", "A real form can lie above another if it is made at high pressure or temperature. DFT can also misrank two forms, as r²SCAN puts rutile above anatase, and hcp Co above bcc.", "The gap in r²SCAN is typically 20 to 30% too narrow, by our tests."], "caution": "Some of these results are doubtful; see the notes after them.", "values": {"barrier_eV": 2.46, "path_crosses_the_crystal": "along ⟨110⟩, or along a like direction in a separate row", "hops_calculated_in_DFT": [{"between": "two Ca sites", "length_Å": 4.24, "saddle_above_the_lowest_form_eV": 2.46}], "neighbours_of_the_moving_ion": {"at_the_limiting_saddle": "2 N at 2.21 to 2.35 Å, 2 more N at 2.65 to 2.68 Å and 2 W at 3.05 to 3.11 Å", "nearest_other_atom_there": "N at 3.07 Å", "nearest_N_when_it_is_on_its_lattice_site": "6 at 2.42 to 2.80 Å"}, "by_the_learned_potential_alone": {"barrier_without_size_correction_eV": 2.62, "energies_along_the_limiting_hop_without_size_correction_eV": [0.0, 0.56, 1.4, 1.67, 2.21, 2.62, 2.23, 1.72, 1.0, 0.47, 0.0], "limiting_hop_bows_by_Å": 0.7}}, "structure": {"origin_choice": 2, "cell": {"a": 10.842, "b": 11.998, "c": 17.967}, "sites": [["Ba", "16e", 0.3049, 0.125, 0.125], ["Ba", "16g", 0.125, 0.125, 0.5133], ["Ca", "16g", 0.125, 0.125, 0.2859], ["W", "16f", 0.125, 0.3825, 0.125], ["N", "32h", 0.0147, 0.0261, 0.3828], ["N", "32h", 0.1163, 0.2919, 0.2093]], "relaxed_in": "r²SCAN", "starting_structure": "a measured one from the Crystallography Open Database"}, "ground_state": {"method": "r²SCAN", "program": "dft", "energy_above_hull_meV_per_atom": 12, "magnetic_order": "none"}, "notes_on_the_results": {"notes": ["The barrier isn't corrected for the strain between the defect and its periodic copies, which is often worth 0.1 eV. The potential's correction, from a cell of 256 atoms (16.2 Å), wasn't applied, since not every form and saddle could be followed into that cell. By a sum over point charges, the charge's interaction with its copies makes the barrier too high by about 0.7 eV divided by the static permittivity, which wasn't calculated.", "For comparison, r²SCAN by the DFT code puts the limiting saddle 2.65 eV above the same form of the vacancy, in the same supercell, where HSE06 has 2.46.", "On the vacancy as r²SCAN had relaxed it, HSE06 found forces of 0.19 eV/Å (rms), and took 1 step, which moved atoms by up to 0.05 Å. On the saddle as r²SCAN had relaxed it, HSE06 found forces of 0.19 eV/Å (rms), and took 1 step, which moved atoms by up to 0.07 Å.", "Of 4 candidate hops, the potential has a finished band for 2. The search dropped 1 of the 4 beforehand, for lying over about 5 eV halfway or for sliding to another resting place. With no correction for the cell's size, it has the limiting hop's top at 2.62 eV. The lowest hop that this calculation left to the potential is one of 6.04 Å along ⟨111⟩, with its top at 4.59 eV. Those with no finished band include one of 6.30 Å in the ac plane, whose roughly relaxed middle lies at 3.11 eV.", "HSE06's barrier was sought only for the easiest path. In the semilocal functional, the easiest path takes 2.65 eV, and joining hops into one network in all three directions takes 3.79 eV, by a calculation that rests partly on structures which only the potential relaxed. The search tries no hop longer than 6.3 Å, and the 3.79 eV hop is nearly that long, so it may have missed a lower path. As the potential relaxes it, the path of the 3.79 eV hop bows 3.1 Å, so there may be other ways between its ends, which weren't followed.", "In the supercell the potential has 2.62 eV for the saddle that limits its own easiest path, and on the same structures, with no atom moved, a second potential, PET-OMat, has 2.54 eV.", "The remaining notes are on the crystal's structure and ground state.", "The crystal lies 12 meV per atom above another structure of this formula, one built by analogy with a form of Ba₂CaMoN₄, in space group Pbca."]}, "run_times": {"this_property": ["HSE06 single point, 6 runs: from 21 s (32 atoms, 9 k-points) to 45 s (63 atoms, 1 k-point, charged cell) on 16 vCPUs (AMD EPYC), summing to 3.9 min.", "r²SCAN single point, 5 runs: from 15 s (32 atoms, 9 k-points) to 23 s (63 atoms, 1 k-point, charged cell) on 4 vCPUs (AMD EPYC), summing to 1.7 min.", "The learned potential PET-MAD, relaxations and nudged elastic bands for a vacancy's hops, then single points of the smaller cell in PET-OMat (63 atoms, at least 2 paths, minima and saddles relaxed again with 255 atoms): 12 min on 16 vCPUs (AMD EPYC).", "The learned potential PET-MAD, finite-difference Hessian to precondition DFT's steps, 2 runs (63 atoms): 57 to 60 s each on 4 vCPUs (AMD EPYC).", "Together these used 4.5 vCPU-hours."]}}